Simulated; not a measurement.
{"material": "amorphous La₀.₆Ba₀.₄O₁.₃ on 4H-SiC", "family": "amorphous insulators on GaN and silicon carbide", "design": {"channel": "4H-SiC", "host": "La", "guest": "Ba", "share": 0.4, "nitrogen": 0}, "what": "one periodic stack of amorphous La₀.₆Ba₀.₄O₁.₃ and 4H-SiC(0001), with two interfaces", "formula": "Ba15La22C120H24O60Si120", "method": "Quenched from the melt with the learned potential PET-MAD, and partly relaxed in r²SCAN with the channel's inner planes held. The barriers use this stack's line-up, HSE06 edges for the channel, and dielectric-dependent PBE0 edges for the vibrating glass. The channel is two mirrored halves, whose backs are capped with hydrogen and face each other across a gap.", "check_against_measurements": {"summary": "Barriers for holes were compared with 18 photoemission values from three groups, mostly of simple oxides on GaN. A change of insulator within one group's values was 0.63 eV off, against 1.03 eV for predicting no change, but among the metal oxides alone it was hardly better than predicting no change. Barriers for electrons failed the same check (1.6 eV off, no better than no change), and oxynitrides, the interface's own dipole and the other properties are unchecked.", "properties": {"barrier for holes": {"bar": "missed, with an error in a change of 0.63 eV, where 0.5 was allowed and predicting no change gives 1.03", "least_change_taken_as_resolved": "0.65 eV"}}, "failed": {"barrier for electrons": "an error in a change of 1.63 eV, against a bar of 0.50 and 1.60 for predicting no change"}}, "caveats": ["The hybrid's gaps of these glasses can miss those of real films by about 2 eV either way. Silica's is 9.9 eV against a measured 8.9 (Afanas'ev and Stesmans, 2000), and MgO's barriers on GaN are 2.3 eV for holes and 0.1 for electrons, against a measured 1.2 and 2.8 (Supardan and colleagues, 2019)."], "caution": "Some of these results are doubtful; see the notes after them.", "quench_ps": 13.8, "barriers_ev": {"electrons": -0.454, "holes": 1.828}, "r2scan_gap_at_one_k_point_ev": 1.404, "largest_force_left_ev_angstrom": 0.129, "structure_from_learned_potential": {"lattice_angstrom": [[9.228, 5.328, 0.0], [-9.228, 5.328, 0.0], [0.0, 0.0, 50.356]], "sites_fractional": [["Si", 0.9999, 0.5039, 0.5464], ["Si", 0.1615, 0.8381, 0.5446], ["Si", 0.0078, 0.0091, 0.544], ["Si", 0.1726, 0.3393, 0.5438], ["Si", 0.3324, 0.668, 0.5453], ["Si", 0.3336, 0.1677, 0.5383], ["Si", 0.5, 0.5009, 0.5444], ["Si", 0.6691, 0.8379, 0.547], ["Si", 0.4931, 0.997, 0.5455], ["Si", 0.6629, 0.3274, 0.5449], ["Si", 0.8313, 0.6694, 0.5446], ["Si", 0.8382, 0.1699, 0.5461], ["C", 0.1656, 0.6702, 0.5327], ["C", 0.3307, 0.9995, 0.5308], ["C", 0.1699, 0.1732, 0.5299], ["C", 0.336, 0.5043, 0.5314], ["C", 0.5004, 0.8343, 0.5329], ["C", 0.5022, 0.3355, 0.5309], ["C", 0.6652, 0.6694, 0.5324], ["C", 0.8358, 0.003, 0.5328], ["C", 0.6661, 0.1634, 0.5327], ["C", 0.8311, 0.4993, 0.5329], ["C", 0.9972, 0.8362, 0.5314], ["C", 0.0028, 0.3379, 0.5327], ["Si", 0.1661, 0.6669, 0.4949], ["Si", 0.3329, 0.9993, 0.4936], ["Si", 0.1667, 0.1676, 0.4931], ["Si", 0.3339, 0.5013, 0.4943], ["Si", 0.5005, 0.8334, 0.4951], ["Si", 0.5008, 0.3341, 0.4936], ["Si", 0.6663, 0.6677, 0.4948], ["Si", 0.833, 0.0001, 0.495], ["Si", 0.6669, 0.1657, 0.495], ["Si", 0.8332, 0.4997, 0.495], ["Si", 0.999, 0.8334, 0.4943], ["Si", 0.0002, 0.3344, 0.4949], ["C", 0.1667, 0.5, 0.4818], ["C", 0.3333, 0.8333, 0.4818], ["C", 0.1667, 1.0, 0.4818], ["C", 0.3333, 0.3333, 0.4818], ["C", 0.5, 0.6667, 0.4818], ["C", 0.5, 0.1667, 0.4818], ["C", 0.6667, 0.5, 0.4818], ["C", 0.8333, 0.8333, 0.4818], ["C", 0.6667, 1.0, 0.4818], ["C", 0.8333, 0.3333, 0.4818], ["C", 0.0, 0.6667, 0.4818], ["C", 0.0, 0.1667, 0.4818], ["Si", 0.1667, 0.5, 0.4442], ["Si", 0.3333, 0.8333, 0.4442], ["Si", 0.1667, 1.0, 0.4442], ["Si", 0.3333, 0.3333, 0.4442], ["Si", 0.5, 0.6667, 0.4442], ["Si", 0.5, 0.1667, 0.4442], ["Si", 0.6667, 0.5, 0.4442], ["Si", 0.8333, 0.8333, 0.4442], ["Si", 0.6667, 1.0, 0.4442], ["Si", 0.8333, 0.3333, 0.4442], ["Si", 0.0, 0.6667, 0.4442], ["Si", 0.0, 0.1667, 0.4442], ["C", 0.1667, 0.6667, 0.4317], ["C", 0.3333, 0.0, 0.4317], ["C", 0.1667, 0.1667, 0.4317], ["C", 0.3333, 0.5, 0.4317], ["C", 0.5, 0.8333, 0.4317], ["C", 0.5, 0.3333, 0.4317], ["C", 0.6667, 0.6667, 0.4317], ["C", 0.8333, 0.0, 0.4317], ["C", 0.6667, 0.1667, 0.4317], ["C", 0.8333, 0.5, 0.4317], ["C", 0.0, 0.8333, 0.4317], ["C", 0.0, 0.3333, 0.4317], ["Si", 0.1667, 0.6667, 0.3942], ["Si", 0.3333, 0.0, 0.3942], ["Si", 0.1667, 0.1667, 0.3942], ["Si", 0.3333, 0.5, 0.3942], ["Si", 0.5, 0.8333, 0.3942], ["Si", 0.5, 0.3333, 0.3942], ["Si", 0.6667, 0.6667, 0.3942], ["Si", 0.8333, 0.0, 0.3942], ["Si", 0.6667, 0.1667, 0.3942], ["Si", 0.8333, 0.5, 0.3942], ["Si", 0.0, 0.8333, 0.3942], ["Si", 0.0, 0.3333, 0.3942], ["C", 1.0, 0.5, 0.3818], ["C", 0.1667, 0.8333, 0.3818], ["C", 0.0, 0.0, 0.3818], ["C", 0.1667, 0.3333, 0.3818], ["C", 0.3333, 0.6667, 0.3818], ["C", 0.3333, 0.1667, 0.3818], ["C", 0.5, 0.5, 0.3818], ["C", 0.6667, 0.8333, 0.3818], ["C", 0.5, 1.0, 0.3818], ["C", 0.6667, 0.3333, 0.3818], ["C", 0.8333, 0.6667, 0.3818], ["C", 0.8333, 0.1667, 0.3818], ["Si", 1.0, 0.5, 0.3442], ["Si", 0.1667, 0.8333, 0.3442], ["Si", 0.0, 0.0, 0.3442], ["Si", 0.1667, 0.3333, 0.3442], ["Si", 0.3333, 0.6667, 0.3442], ["Si", 0.3333, 0.1667, 0.3442], ["Si", 0.5, 0.5, 0.3442], ["Si", 0.6667, 0.8333, 0.3442], ["Si", 0.5, 1.0, 0.3442], ["Si", 0.6667, 0.3333, 0.3442], ["Si", 0.8333, 0.6667, 0.3442], ["Si", 0.8333, 0.1667, 0.3442], ["C", 0.1667, 0.6667, 0.3317], ["C", 0.3333, 0.0, 0.3317], ["C", 0.1667, 0.1667, 0.3317], ["C", 0.3333, 0.5, 0.3317], ["C", 0.5, 0.8333, 0.3317], ["C", 0.5, 0.3333, 0.3317], ["C", 0.6667, 0.6667, 0.3317], ["C", 0.8333, 0.0, 0.3317], ["C", 0.6667, 0.1667, 0.3317], ["C", 0.8333, 0.5, 0.3317], ["C", 0.0, 0.8333, 0.3317], ["C", 0.0, 0.3333, 0.3317], ["H", 0.1667, 0.6667, 0.3104], ["H", 0.3333, 0.0, 0.3104], ["H", 0.1667, 0.1667, 0.3104], ["H", 0.3333, 0.5, 0.3104], ["H", 0.5, 0.8333, 0.3104], ["H", 0.5, 0.3333, 0.3104], ["H", 0.6667, 0.6667, 0.3104], ["H", 0.8333, 0.0, 0.3104], ["H", 0.6667, 0.1667, 0.3104], ["H", 0.8333, 0.5, 0.3104], ["H", 0.0, 0.8333, 0.3104], ["H", 0.0, 0.3333, 0.3104], ["Si", 0.9989, 0.4999, 0.9972], ["Si", 0.1662, 0.8317, 0.9986], ["Si", 0.9965, 0.9919, 0.9997], ["Si", 0.1662, 0.3334, 0.9996], ["Si", 0.3321, 0.6672, 0.999], ["Si", 0.3304, 0.1657, 0.9977], ["Si", 0.4984, 0.509, 0.0015], ["Si", 0.6697, 0.8348, 0.0067], ["Si", 0.507, 0.0026, 0.9992], ["Si", 0.666, 0.3334, 0.9984], ["Si", 0.8266, 0.6647, 0.9997], ["Si", 0.8366, 0.1653, 0.9998], ["C", 0.1656, 0.6653, 0.0115], ["C", 0.3359, 0.0011, 0.011], ["C", 0.1641, 0.1637, 0.0116], ["C", 0.3296, 0.5011, 0.0131], ["C", 0.4987, 0.8328, 0.013], ["C", 0.4984, 0.3357, 0.0109], ["C", 0.6663, 0.6666, 0.015], ["C", 0.837, 0.002, 0.0139], ["C", 0.6699, 0.1689, 0.0122], ["C", 0.8324, 0.4993, 0.0113], ["C", 0.9984, 0.829, 0.0124], ["C", 1.0, 0.3346, 0.0118], ["Si", 0.166, 0.6659, 0.0492], ["Si", 0.3337, 0.0005, 0.0491], ["Si", 0.1665, 0.166, 0.0494], ["Si", 0.332, 0.5001, 0.0501], ["Si", 0.4991, 0.8331, 0.0505], ["Si", 0.4995, 0.3333, 0.0492], ["Si", 0.6669, 0.6664, 0.0514], ["Si", 0.8344, 0.0007, 0.0509], ["Si", 0.6673, 0.1677, 0.0496], ["Si", 0.8337, 0.4997, 0.0492], ["Si", 0.0001, 0.8324, 0.0497], ["Si", 1.0, 0.3342, 0.0494], ["C", 0.1667, 0.5, 0.0624], ["C", 0.3333, 0.8333, 0.0624], ["C", 0.1667, 1.0, 0.0624], ["C", 0.3333, 0.3333, 0.0624], ["C", 0.5, 0.6667, 0.0624], ["C", 0.5, 0.1667, 0.0624], ["C", 0.6667, 0.5, 0.0624], ["C", 0.8333, 0.8333, 0.0624], ["C", 0.6667, 1.0, 0.0624], ["C", 0.8333, 0.3333, 0.0624], ["C", 0.0, 0.6667, 0.0624], ["C", 0.0, 0.1667, 0.0624], ["Si", 0.1667, 0.5, 0.1], ["Si", 0.3333, 0.8333, 0.1], ["Si", 0.1667, 1.0, 0.1], ["Si", 0.3333, 0.3333, 0.1], ["Si", 0.5, 0.6667, 0.1], ["Si", 0.5, 0.1667, 0.1], ["Si", 0.6667, 0.5, 0.1], ["Si", 0.8333, 0.8333, 0.1], ["Si", 0.6667, 1.0, 0.1], ["Si", 0.8333, 0.3333, 0.1], ["Si", 0.0, 0.6667, 0.1], ["Si", 0.0, 0.1667, 0.1], ["C", 0.1667, 0.6667, 0.1125], ["C", 0.3333, 0.0, 0.1125], ["C", 0.1667, 0.1667, 0.1125], ["C", 0.3333, 0.5, 0.1125], ["C", 0.5, 0.8333, 0.1125], ["C", 0.5, 0.3333, 0.1125], ["C", 0.6667, 0.6667, 0.1125], ["C", 0.8333, 0.0, 0.1125], ["C", 0.6667, 0.1667, 0.1125], ["C", 0.8333, 0.5, 0.1125], ["C", 0.0, 0.8333, 0.1125], ["C", 0.0, 0.3333, 0.1125], ["Si", 0.1667, 0.6667, 0.15], ["Si", 0.3333, 0.0, 0.15], ["Si", 0.1667, 0.1667, 0.15], ["Si", 0.3333, 0.5, 0.15], ["Si", 0.5, 0.8333, 0.15], ["Si", 0.5, 0.3333, 0.15], ["Si", 0.6667, 0.6667, 0.15], ["Si", 0.8333, 0.0, 0.15], ["Si", 0.6667, 0.1667, 0.15], ["Si", 0.8333, 0.5, 0.15], ["Si", 0.0, 0.8333, 0.15], ["Si", 0.0, 0.3333, 0.15], ["C", 1.0, 0.5, 0.1624], ["C", 0.1667, 0.8333, 0.1624], ["C", 0.0, 0.0, 0.1624], ["C", 0.1667, 0.3333, 0.1624], ["C", 0.3333, 0.6667, 0.1624], ["C", 0.3333, 0.1667, 0.1624], ["C", 0.5, 0.5, 0.1624], ["C", 0.6667, 0.8333, 0.1624], ["C", 0.5, 1.0, 0.1624], ["C", 0.6667, 0.3333, 0.1624], ["C", 0.8333, 0.6667, 0.1624], ["C", 0.8333, 0.1667, 0.1624], ["Si", 1.0, 0.5, 0.2], ["Si", 0.1667, 0.8333, 0.2], ["Si", 0.0, 0.0, 0.2], ["Si", 0.1667, 0.3333, 0.2], ["Si", 0.3333, 0.6667, 0.2], ["Si", 0.3333, 0.1667, 0.2], ["Si", 0.5, 0.5, 0.2], ["Si", 0.6667, 0.8333, 0.2], ["Si", 0.5, 1.0, 0.2], ["Si", 0.6667, 0.3333, 0.2], ["Si", 0.8333, 0.6667, 0.2], ["Si", 0.8333, 0.1667, 0.2], ["C", 0.1667, 0.6667, 0.2125], ["C", 0.3333, 0.0, 0.2125], ["C", 0.1667, 0.1667, 0.2125], ["C", 0.3333, 0.5, 0.2125], ["C", 0.5, 0.8333, 0.2125], ["C", 0.5, 0.3333, 0.2125], ["C", 0.6667, 0.6667, 0.2125], ["C", 0.8333, 0.0, 0.2125], ["C", 0.6667, 0.1667, 0.2125], ["C", 0.8333, 0.5, 0.2125], ["C", 0.0, 0.8333, 0.2125], ["C", 0.0, 0.3333, 0.2125], ["H", 0.1667, 0.6667, 0.2338], ["H", 0.3333, 0.0, 0.2338], ["H", 0.1667, 0.1667, 0.2338], ["H", 0.3333, 0.5, 0.2338], ["H", 0.5, 0.8333, 0.2338], ["H", 0.5, 0.3333, 0.2338], ["H", 0.6667, 0.6667, 0.2338], ["H", 0.8333, 0.0, 0.2338], ["H", 0.6667, 0.1667, 0.2338], ["H", 0.8333, 0.5, 0.2338], ["H", 0.0, 0.8333, 0.2338], ["H", 0.0, 0.3333, 0.2338], ["La", 0.022, 0.213, 0.7593], ["O", 0.3473, 0.6801, 0.9664], ["O", 0.0956, 0.1417, 0.7237], ["La", 0.6807, 0.898, 0.8237], ["O", 0.7286, 0.7896, 0.7407], ["O", 0.8445, 0.1485, 0.9679], ["La", 0.9877, 0.5632, 0.6644], ["O", 0.5208, 0.7154, 0.7899], ["Ba", 0.7442, 0.2785, 0.7098], ["La", 0.4878, 0.3834, 0.9405], ["O", 0.0474, 0.0434, 0.575], ["O", 0.1639, 0.8283, 0.9667], ["O", 0.8942, 0.9886, 0.7918], ["O", 0.0202, 0.4284, 0.7034], ["Ba", 0.3506, 0.9589, 0.9323], ["O", 0.7917, 0.6602, 0.9686], ["Ba", 0.4969, 0.5519, 0.7395], ["O", 0.1447, 0.7503, 0.6933], ["La", 0.5475, 0.4193, 0.6752], ["La", 0.6663, 0.5211, 0.876], ["La", 0.5947, 0.7882, 0.9496], ["O", 0.1802, 0.5542, 0.6399], ["O", 0.1563, 0.0122, 0.9063], ["O", 0.2745, 0.0345, 0.8469], ["Ba", 0.4944, 0.6504, 0.6113], ["O", 0.8924, 0.6056, 0.8841], ["O", 0.7726, 0.1585, 0.7502], ["O", 0.7372, 0.158, 0.8235], ["La", 0.4978, 0.1009, 0.8279], ["Ba", 0.14, 0.7817, 0.8671], ["O", 0.325, 0.6593, 0.5776], ["O", 0.6747, 0.8423, 0.5795], ["O", 0.058, 0.4552, 0.7695], ["La", 0.5998, 0.9082, 0.758], ["O", 0.244, 0.2349, 0.7821], ["O", 0.1557, 0.8548, 0.5763], ["O", 0.5816, 0.6438, 0.8454], ["O", 0.4408, 0.8617, 0.8412], ["Ba", 0.2612, 0.7457, 0.7986], ["O", 0.852, 0.1792, 0.5783], ["O", 0.5297, 0.3982, 0.629], ["O", 0.6587, 0.3251, 0.9659], ["O", 0.7542, 0.9515, 0.8645], ["La", 0.5212, 0.7836, 0.8827], ["La", 0.303, 0.2087, 0.8788], ["Ba", 0.9343, 0.8271, 0.7074], ["La", 0.738, 0.2045, 0.9356], ["O", 0.0329, 0.7716, 0.7484], ["O", 0.9842, 0.6985, 0.6289], ["Ba", 0.9587, 0.7201, 0.9339], ["La", 0.7731, 0.4866, 0.6067], ["La", 0.1779, 0.5051, 0.9334], ["Ba", 0.7951, 0.3486, 0.7874], ["O", 0.9761, 0.9715, 0.9678], ["Ba", 0.382, 0.7502, 0.6783], ["La", 0.1203, 0.0602, 0.8163], ["La", 0.8624, 0.751, 0.7788], ["O", 0.0445, 0.8025, 0.8108], ["O", 0.1421, 0.2207, 0.8486], ["O", 0.192, 0.3409, 0.576], ["O", 0.4454, 0.0007, 0.7839], ["O", 0.4191, 0.5251, 0.6886], ["O", 0.5026, 0.5477, 0.9702], ["O", 0.6413, 0.3084, 0.577], ["O", 0.9632, 0.2813, 0.9161], ["O", 0.5479, 0.2962, 0.9027], ["Ba", 0.9221, 0.8852, 0.6084], ["O", 0.1651, 0.2361, 0.6297], ["O", 0.5329, 0.9986, 0.9676], ["O", 0.9979, 0.507, 0.5791], ["O", 0.8271, 0.6718, 0.5768], ["O", 0.4613, 0.984, 0.5769], ["O", 0.0004, 0.499, 0.9646], ["La", 0.0736, 0.1425, 0.9362], ["O", 0.4925, 0.4806, 0.5764], ["O", 0.8438, 0.3482, 0.635], ["O", 0.3913, 0.7492, 0.7352], ["Ba", 0.1561, 0.3148, 0.6806], ["O", 0.3249, 0.1686, 0.9651], ["La", 0.4775, 0.4784, 0.8114], ["La", 0.2322, 0.7628, 0.6081], ["Ba", 0.3071, 0.0975, 0.7446], ["O", 0.1728, 0.3393, 0.9674], ["O", 0.7809, 0.5498, 0.6886], ["Ba", 0.9184, 0.2204, 0.8652], ["O", 0.496, 0.2703, 0.712], ["O", 0.5947, 0.6439, 0.9125], ["O", 0.6094, 0.9564, 0.9179], ["O", 0.2776, 0.3434, 0.9153], ["O", 0.28, 0.7059, 0.9034], ["O", 0.5264, 0.3395, 0.8398], ["Ba", 0.643, 0.0841, 0.6107], ["La", 0.0429, 0.3516, 0.609], ["O", 0.6617, 0.5104, 0.7829], ["La", 0.1314, 0.6274, 0.7329], ["La", 0.3301, 0.2572, 0.599], ["O", 0.4482, 0.8551, 0.6335]]}, "structure_after_r2scan": {"lattice_angstrom": [[9.228, 5.328, 0.0], [-9.228, 5.328, 0.0], [0.0, 0.0, 50.356]], "sites_fractional": [["Si", 0.0028, 0.4999, 0.5464], ["Si", 0.161, 0.8349, 0.5456], ["Si", 0.0036, 0.0046, 0.544], ["Si", 0.1749, 0.3368, 0.5435], ["Si", 0.3358, 0.6659, 0.5448], ["Si", 0.3325, 0.1644, 0.5341], ["Si", 0.4996, 0.4991, 0.5437], ["Si", 0.6698, 0.8374, 0.5465], ["Si", 0.4942, 0.9953, 0.5453], ["Si", 0.6616, 0.3237, 0.5446], ["Si", 0.8302, 0.6659, 0.5456], ["Si", 0.8375, 0.1678, 0.5454], ["C", 0.1672, 0.6687, 0.5333], ["C", 0.33, 0.9964, 0.5311], ["C", 0.1681, 0.1687, 0.5299], ["C", 0.3362, 0.5019, 0.5309], ["C", 0.5012, 0.8334, 0.5325], ["C", 0.5009, 0.3324, 0.5307], ["C", 0.6661, 0.6676, 0.5326], ["C", 0.8352, 0.0015, 0.5323], ["C", 0.6657, 0.1616, 0.5324], ["C", 0.8318, 0.4967, 0.5337], ["C", 0.9968, 0.8328, 0.5321], ["C", 0.0043, 0.3351, 0.5326], ["Si", 0.1661, 0.6666, 0.4952], ["Si", 0.3325, 0.998, 0.4932], ["Si", 0.1658, 0.167, 0.4927], ["Si", 0.3339, 0.5013, 0.4941], ["Si", 0.5011, 0.8334, 0.495], ["Si", 0.501, 0.3341, 0.493], ["Si", 0.6665, 0.6678, 0.4949], ["Si", 0.8328, 0.9995, 0.4948], ["Si", 0.6671, 0.1652, 0.4948], ["Si", 0.8336, 0.4992, 0.4953], ["Si", 0.9984, 0.8322, 0.4947], ["Si", 0.0008, 0.3343, 0.4949], ["C", 0.1667, 0.5, 0.4818], ["C", 0.3333, 0.8333, 0.4818], ["C", 0.1667, 1.0, 0.4818], ["C", 0.3333, 0.3333, 0.4818], ["C", 0.5, 0.6667, 0.4818], ["C", 0.5, 0.1667, 0.4818], ["C", 0.6667, 0.5, 0.4818], ["C", 0.8333, 0.8333, 0.4818], ["C", 0.6667, 1.0, 0.4818], ["C", 0.8333, 0.3333, 0.4818], ["C", 0.0, 0.6667, 0.4818], ["C", 0.0, 0.1667, 0.4818], ["Si", 0.1667, 0.5, 0.4442], ["Si", 0.3333, 0.8333, 0.4442], ["Si", 0.1667, 1.0, 0.4442], ["Si", 0.3333, 0.3333, 0.4442], ["Si", 0.5, 0.6667, 0.4442], ["Si", 0.5, 0.1667, 0.4442], ["Si", 0.6667, 0.5, 0.4442], ["Si", 0.8333, 0.8333, 0.4442], ["Si", 0.6667, 1.0, 0.4442], ["Si", 0.8333, 0.3333, 0.4442], ["Si", 0.0, 0.6667, 0.4442], ["Si", 0.0, 0.1667, 0.4442], ["C", 0.1667, 0.6667, 0.4317], ["C", 0.3333, 0.0, 0.4317], ["C", 0.1667, 0.1667, 0.4317], ["C", 0.3333, 0.5, 0.4317], ["C", 0.5, 0.8333, 0.4317], ["C", 0.5, 0.3333, 0.4317], ["C", 0.6667, 0.6667, 0.4317], ["C", 0.8333, 0.0, 0.4317], ["C", 0.6667, 0.1667, 0.4317], ["C", 0.8333, 0.5, 0.4317], ["C", 0.0, 0.8333, 0.4317], ["C", 0.0, 0.3333, 0.4317], ["Si", 0.1667, 0.6667, 0.3942], ["Si", 0.3333, 0.0, 0.3942], ["Si", 0.1667, 0.1667, 0.3942], ["Si", 0.3333, 0.5, 0.3942], ["Si", 0.5, 0.8333, 0.3942], ["Si", 0.5, 0.3333, 0.3942], ["Si", 0.6667, 0.6667, 0.3942], ["Si", 0.8333, 0.0, 0.3942], ["Si", 0.6667, 0.1667, 0.3942], ["Si", 0.8333, 0.5, 0.3942], ["Si", 0.0, 0.8333, 0.3942], ["Si", 0.0, 0.3333, 0.3942], ["C", 1.0, 0.5, 0.3818], ["C", 0.1667, 0.8333, 0.3818], ["C", 0.0, 0.0, 0.3818], ["C", 0.1667, 0.3333, 0.3818], ["C", 0.3333, 0.6667, 0.3818], ["C", 0.3333, 0.1667, 0.3818], ["C", 0.5, 0.5, 0.3818], ["C", 0.6667, 0.8333, 0.3818], ["C", 0.5, 1.0, 0.3818], ["C", 0.6667, 0.3333, 0.3818], ["C", 0.8333, 0.6667, 0.3818], ["C", 0.8333, 0.1667, 0.3818], ["Si", 1.0, 0.5, 0.3442], ["Si", 0.1667, 0.8333, 0.3442], ["Si", 0.0, 0.0, 0.3442], ["Si", 0.1667, 0.3333, 0.3442], ["Si", 0.3333, 0.6667, 0.3442], ["Si", 0.3333, 0.1667, 0.3442], ["Si", 0.5, 0.5, 0.3442], ["Si", 0.6667, 0.8333, 0.3442], ["Si", 0.5, 1.0, 0.3442], ["Si", 0.6667, 0.3333, 0.3442], ["Si", 0.8333, 0.6667, 0.3442], ["Si", 0.8333, 0.1667, 0.3442], ["C", 0.1667, 0.6667, 0.3317], ["C", 0.3333, 0.0, 0.3317], ["C", 0.1667, 0.1667, 0.3317], ["C", 0.3333, 0.5, 0.3317], ["C", 0.5, 0.8333, 0.3317], ["C", 0.5, 0.3333, 0.3317], ["C", 0.6667, 0.6667, 0.3317], ["C", 0.8333, 0.0, 0.3317], ["C", 0.6667, 0.1667, 0.3317], ["C", 0.8333, 0.5, 0.3317], ["C", 0.0, 0.8333, 0.3317], ["C", 0.0, 0.3333, 0.3317], ["H", 0.1667, 0.6667, 0.3104], ["H", 0.3333, 0.0, 0.3104], ["H", 0.1667, 0.1667, 0.3104], ["H", 0.3333, 0.5, 0.3104], ["H", 0.5, 0.8333, 0.3104], ["H", 0.5, 0.3333, 0.3104], ["H", 0.6667, 0.6667, 0.3104], ["H", 0.8333, 0.0, 0.3104], ["H", 0.6667, 0.1667, 0.3104], ["H", 0.8333, 0.5, 0.3104], ["H", 0.0, 0.8333, 0.3104], ["H", 0.0, 0.3333, 0.3104], ["Si", 0.0023, 0.4994, 0.9972], ["Si", 0.1655, 0.8317, 0.9987], ["Si", 0.9922, 0.9895, 0.9995], ["Si", 0.1653, 0.3303, 0.9995], ["Si", 0.3323, 0.6664, 0.9981], ["Si", 0.3297, 0.1634, 0.9978], ["Si", 0.4954, 0.5046, 0.0009], ["Si", 0.6659, 0.835, 0.011], ["Si", 0.5079, 0.0055, 0.9992], ["Si", 0.6694, 0.3329, 0.9984], ["Si", 0.8292, 0.665, 0.9999], ["Si", 0.8353, 0.1664, 0.0007], ["C", 0.167, 0.666, 0.0113], ["C", 0.3355, 0.0002, 0.0111], ["C", 0.1623, 0.1609, 0.0114], ["C", 0.3293, 0.4997, 0.0126], ["C", 0.4976, 0.8332, 0.0127], ["C", 0.4993, 0.3345, 0.0105], ["C", 0.6649, 0.6665, 0.0141], ["C", 0.8341, 0.0002, 0.0141], ["C", 0.6698, 0.1694, 0.0128], ["C", 0.8344, 0.5, 0.0111], ["C", 0.998, 0.8292, 0.0125], ["C", 0.0009, 0.3339, 0.012], ["Si", 0.1661, 0.6656, 0.049], ["Si", 0.3338, 0.0006, 0.049], ["Si", 0.1661, 0.165, 0.0492], ["Si", 0.3313, 0.4993, 0.0498], ["Si", 0.4977, 0.8329, 0.0509], ["Si", 0.4993, 0.3327, 0.049], ["Si", 0.6666, 0.6655, 0.0515], ["Si", 0.8349, 0.0013, 0.0515], ["Si", 0.6672, 0.1682, 0.0498], ["Si", 0.8346, 0.4999, 0.0491], ["Si", 0.0005, 0.8324, 0.0497], ["Si", 0.0003, 0.3345, 0.0494], ["C", 0.1667, 0.5, 0.0624], ["C", 0.3333, 0.8333, 0.0624], ["C", 0.1667, 1.0, 0.0624], ["C", 0.3333, 0.3333, 0.0624], ["C", 0.5, 0.6667, 0.0624], ["C", 0.5, 0.1667, 0.0624], ["C", 0.6667, 0.5, 0.0624], ["C", 0.8333, 0.8333, 0.0624], ["C", 0.6667, 1.0, 0.0624], ["C", 0.8333, 0.3333, 0.0624], ["C", 0.0, 0.6667, 0.0624], ["C", 0.0, 0.1667, 0.0624], ["Si", 0.1667, 0.5, 0.1], ["Si", 0.3333, 0.8333, 0.1], ["Si", 0.1667, 1.0, 0.1], ["Si", 0.3333, 0.3333, 0.1], ["Si", 0.5, 0.6667, 0.1], ["Si", 0.5, 0.1667, 0.1], ["Si", 0.6667, 0.5, 0.1], ["Si", 0.8333, 0.8333, 0.1], ["Si", 0.6667, 1.0, 0.1], ["Si", 0.8333, 0.3333, 0.1], ["Si", 0.0, 0.6667, 0.1], ["Si", 0.0, 0.1667, 0.1], ["C", 0.1667, 0.6667, 0.1125], ["C", 0.3333, 0.0, 0.1125], ["C", 0.1667, 0.1667, 0.1125], ["C", 0.3333, 0.5, 0.1125], ["C", 0.5, 0.8333, 0.1125], ["C", 0.5, 0.3333, 0.1125], ["C", 0.6667, 0.6667, 0.1125], ["C", 0.8333, 0.0, 0.1125], ["C", 0.6667, 0.1667, 0.1125], ["C", 0.8333, 0.5, 0.1125], ["C", 0.0, 0.8333, 0.1125], ["C", 0.0, 0.3333, 0.1125], ["Si", 0.1667, 0.6667, 0.15], ["Si", 0.3333, 0.0, 0.15], ["Si", 0.1667, 0.1667, 0.15], ["Si", 0.3333, 0.5, 0.15], ["Si", 0.5, 0.8333, 0.15], ["Si", 0.5, 0.3333, 0.15], ["Si", 0.6667, 0.6667, 0.15], ["Si", 0.8333, 0.0, 0.15], ["Si", 0.6667, 0.1667, 0.15], ["Si", 0.8333, 0.5, 0.15], ["Si", 0.0, 0.8333, 0.15], ["Si", 0.0, 0.3333, 0.15], ["C", 1.0, 0.5, 0.1624], ["C", 0.1667, 0.8333, 0.1624], ["C", 0.0, 0.0, 0.1624], ["C", 0.1667, 0.3333, 0.1624], ["C", 0.3333, 0.6667, 0.1624], ["C", 0.3333, 0.1667, 0.1624], ["C", 0.5, 0.5, 0.1624], ["C", 0.6667, 0.8333, 0.1624], ["C", 0.5, 1.0, 0.1624], ["C", 0.6667, 0.3333, 0.1624], ["C", 0.8333, 0.6667, 0.1624], ["C", 0.8333, 0.1667, 0.1624], ["Si", 1.0, 0.5, 0.2], ["Si", 0.1667, 0.8333, 0.2], ["Si", 0.0, 0.0, 0.2], ["Si", 0.1667, 0.3333, 0.2], ["Si", 0.3333, 0.6667, 0.2], ["Si", 0.3333, 0.1667, 0.2], ["Si", 0.5, 0.5, 0.2], ["Si", 0.6667, 0.8333, 0.2], ["Si", 0.5, 1.0, 0.2], ["Si", 0.6667, 0.3333, 0.2], ["Si", 0.8333, 0.6667, 0.2], ["Si", 0.8333, 0.1667, 0.2], ["C", 0.1667, 0.6667, 0.2125], ["C", 0.3333, 0.0, 0.2125], ["C", 0.1667, 0.1667, 0.2125], ["C", 0.3333, 0.5, 0.2125], ["C", 0.5, 0.8333, 0.2125], ["C", 0.5, 0.3333, 0.2125], ["C", 0.6667, 0.6667, 0.2125], ["C", 0.8333, 0.0, 0.2125], ["C", 0.6667, 0.1667, 0.2125], ["C", 0.8333, 0.5, 0.2125], ["C", 0.0, 0.8333, 0.2125], ["C", 0.0, 0.3333, 0.2125], ["H", 0.1667, 0.6667, 0.2338], ["H", 0.3333, 0.0, 0.2338], ["H", 0.1667, 0.1667, 0.2338], ["H", 0.3333, 0.5, 0.2338], ["H", 0.5, 0.8333, 0.2338], ["H", 0.5, 0.3333, 0.2338], ["H", 0.6667, 0.6667, 0.2338], ["H", 0.8333, 0.0, 0.2338], ["H", 0.6667, 0.1667, 0.2338], ["H", 0.8333, 0.5, 0.2338], ["H", 0.0, 0.8333, 0.2338], ["H", 0.0, 0.3333, 0.2338], ["La", 0.0345, 0.1601, 0.7556], ["O", 0.3499, 0.6807, 0.9658], ["O", 0.1098, 0.0828, 0.7199], ["La", 0.7025, 0.8825, 0.8234], ["O", 0.7494, 0.7353, 0.7402], ["O", 0.8435, 0.1479, 0.9691], ["La", 0.0023, 0.5243, 0.6639], ["O", 0.5382, 0.6898, 0.7911], ["Ba", 0.7638, 0.2276, 0.7054], ["La", 0.5045, 0.3731, 0.941], ["O", 0.0373, 0.0393, 0.575], ["O", 0.1584, 0.8307, 0.9668], ["O", 0.9119, 0.9524, 0.7898], ["O", 0.0433, 0.3855, 0.7005], ["Ba", 0.3553, 0.9195, 0.9334], ["O", 0.7951, 0.6629, 0.9684], ["Ba", 0.5246, 0.4842, 0.7389], ["O", 0.1598, 0.7064, 0.6937], ["La", 0.569, 0.3797, 0.6742], ["La", 0.691, 0.5092, 0.8764], ["La", 0.6521, 0.7789, 0.9507], ["O", 0.1896, 0.5212, 0.6374], ["O", 0.1801, 0.0026, 0.9053], ["O", 0.2985, 0.024, 0.8463], ["Ba", 0.5202, 0.6475, 0.6097], ["O", 0.9165, 0.5849, 0.8843], ["O", 0.783, 0.0979, 0.7451], ["O", 0.7636, 0.1425, 0.8229], ["La", 0.5249, 0.0929, 0.8287], ["Ba", 0.1603, 0.7726, 0.8675], ["O", 0.3377, 0.6547, 0.5771], ["O", 0.6762, 0.8457, 0.5789], ["O", 0.0535, 0.3892, 0.7649], ["La", 0.6233, 0.8508, 0.7547], ["O", 0.2568, 0.1913, 0.7783], ["O", 0.157, 0.8494, 0.5777], ["O", 0.6007, 0.6296, 0.8464], ["O", 0.4701, 0.8553, 0.8415], ["Ba", 0.2921, 0.7422, 0.7988], ["O", 0.8489, 0.1795, 0.5776], ["O", 0.5431, 0.3806, 0.6277], ["O", 0.6725, 0.3265, 0.9658], ["O", 0.7777, 0.9382, 0.8642], ["La", 0.5449, 0.7711, 0.8835], ["La", 0.3271, 0.2003, 0.8781], ["Ba", 0.965, 0.7876, 0.7073], ["La", 0.7461, 0.1888, 0.9352], ["O", 0.0604, 0.7271, 0.7497], ["O", 0.998, 0.6714, 0.6297], ["Ba", 0.9605, 0.675, 0.9351], ["La", 0.7918, 0.4707, 0.6053], ["La", 0.1952, 0.4904, 0.9333], ["Ba", 0.7936, 0.2887, 0.7815], ["O", 0.9562, 0.9633, 0.9678], ["Ba", 0.3878, 0.6969, 0.6771], ["La", 0.1427, 0.0436, 0.8154], ["La", 0.8888, 0.7147, 0.7795], ["O", 0.0719, 0.7856, 0.8117], ["O", 0.1722, 0.2151, 0.8463], ["O", 0.2015, 0.3339, 0.5754], ["O", 0.4683, 0.9937, 0.7851], ["O", 0.4376, 0.4762, 0.6887], ["O", 0.5024, 0.5397, 0.9692], ["O", 0.6317, 0.3008, 0.5766], ["O", 0.9771, 0.2617, 0.9163], ["O", 0.5727, 0.2917, 0.9036], ["Ba", 0.9631, 0.8789, 0.6096], ["O", 0.1744, 0.1956, 0.6281], ["O", 0.5368, 0.0087, 0.9678], ["O", 0.0072, 0.4988, 0.5794], ["O", 0.8251, 0.6643, 0.5781], ["O", 0.4599, 0.983, 0.5768], ["O", 0.0096, 0.4982, 0.9646], ["La", 0.101, 0.1265, 0.9364], ["O", 0.4935, 0.4736, 0.5755], ["O", 0.8476, 0.3185, 0.635], ["O", 0.4094, 0.7081, 0.7331], ["Ba", 0.1775, 0.268, 0.6787], ["O", 0.3241, 0.1636, 0.965], ["La", 0.5, 0.4647, 0.8125], ["La", 0.2351, 0.736, 0.6074], ["Ba", 0.3267, 0.0494, 0.7438], ["O", 0.1732, 0.3294, 0.9673], ["O", 0.7982, 0.5053, 0.6889], ["Ba", 0.9458, 0.2074, 0.8654], ["O", 0.5253, 0.2349, 0.7125], ["O", 0.6319, 0.6396, 0.9143], ["O", 0.6311, 0.9308, 0.9197], ["O", 0.2974, 0.3345, 0.9148], ["O", 0.3002, 0.6881, 0.9018], ["O", 0.5441, 0.3273, 0.8425], ["Ba", 0.6421, 0.0596, 0.6099], ["La", 0.0461, 0.3166, 0.6078], ["O", 0.6797, 0.4782, 0.7839], ["La", 0.1508, 0.5787, 0.7325], ["La", 0.3551, 0.2497, 0.5974], ["O", 0.4533, 0.8308, 0.6344]]}, "definitions": "The barrier for holes is the channel's valence edge less the insulator's, and that for electrons is the insulator's conduction edge less the channel's. By our own rule, the glass's valence edge passes over one filled level for every 20 anions, which in oxides usually puts it 0.2 to 0.7 eV under the highest, and with nitrogen can put it further. Its conduction edge passes over up to as many empty levels that are spread over fewer than ten atoms.", "notes_on_the_results": {"known_limit": "Against 12 measured cases on GaN and SiC, ten of this method's conduction edges were within about 0.8 eV, as often high as low. MgO's was about 3 eV too low, and that of an oxide of Al and Ti 1.5 eV too high. So a change in the barrier for electrons between insulators was no better than predicting none. "}, "run_times": ["r²SCAN and HSE06 on the channel's crystal (8 atoms): 8 s on 16 vCPUs (Intel Xeon).", "melt, quench and vibrations of the glass with PET-MAD, 6 runs (92 atoms): 1,150 to 1,596 s each on 4 vCPUs (AMD EPYC).", "r²SCAN relaxation of the glass in the DFT code, 6 runs (92 atoms): 134 to 683 s each on 16 vCPUs (AMD EPYC, Intel Xeon).", "levels of the glass in the DFT code, once with HSE06 and twice with dielectric-dependent PBE0, 6 runs (92 atoms): 277 to 799 s each on 16 vCPUs (AMD EPYC, Intel Xeon).", "melt and quench of the insulator on the channel with PET-MAD, 10 runs (265 atoms): 785 to 1,496 s each on 16 vCPUs (AMD EPYC, Intel Xeon).", "r²SCAN relaxation of the stack in the DFT code, 10 runs (361 atoms): 229 to 478 s each on 16 vCPUs (AMD EPYC, Intel Xeon)."]}